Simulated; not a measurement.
{"formula": "C6H6CdN4O4", "space_group": "P-1", "property": "dielectric response", "method": {"name": "r²SCAN perturbation theory for the field, and r²SCAN+rVV10 finite displacements for the vibrations, at 0 K", "program": "dft", "known_error": "In our tests against measurements, in r²SCAN, electronic permittivities of main-group and closed-shell compounds were typically 4% too high (65 crystals), but no tested crystal was molecular or hydrogen-bonded."}, "notes": ["Harmonic stretches of bonds to H lie several per cent above the real ones.", "The indices and the reflectance, at normal incidence, hold well below the gap and above the vibrations, and the polarisability is by Clausius and Mossotti's relation. A single permittivity is a mean over directions, and the single index and the reflectance follow from the mean electronic permittivity. The principal indices are listed lowest first, and the birefringence is their spread.", "Tensors have x along a and y in the plane of a and b, and a Born tensor is that of the atom at its site's listed position, with a row for each direction of the field. An element's sites are numbered in the structure's order.", "The listed frequencies are harmonic, at Γ and transverse, with each degenerate set given once. Stability away from Γ wasn't calculated.", "The remaining notes are on the crystal's structure and ground state.", "r²SCAN makes azides too stable beside N₂. So an azide can seem stable though the real one would release energy by giving off N₂.", "The gap in r²SCAN+rVV10 is typically 20 to 30% too narrow, by our tests."], "caution": "Some of these results are doubtful; see the notes after them.", "structure": {"cell": {"a": 6.56, "b": 7.798, "c": 9.325, "alpha": 98.6, "beta": 99.16, "gamma": 106.94}, "sites": [["Cd", "1a", 0, 0, 0], ["Cd", "1c", 0, 0.5, 0], ["C", "2i", 0.1487, 0.3312, 0.2794], ["C", "2i", 0.1889, 0.2664, 0.5365], ["C", "2i", 0.2077, 0.3937, 0.4453], ["C", "2i", 0.2285, 0.3232, 0.6881], ["C", "2i", 0.2759, 0.5789, 0.512], ["C", "2i", 0.3111, 0.6313, 0.664], ["O", "2i", 0.0484, 0.1626, 0.2309], ["O", "2i", 0.2007, 0.4517, 0.2039], ["O", "2i", 0.3108, 0.5549, 0.8939], ["O", "2i", 0.3598, 0.1327, 0.988], ["N", "2i", 0.1185, 0.7968, 0.1213], ["N", "2i", 0.2917, 0.8626, 0.2057], ["N", "2i", 0.2828, 0.5035, 0.7492], ["N", "2i", 0.4596, 0.9285, 0.2864], ["H", "2i", 0.145, 0.1221, 0.4886], ["H", "2i", 0.2174, 0.234, 0.7665], ["H", "2i", 0.2997, 0.6833, 0.4459], ["H", "2i", 0.3589, 0.7719, 0.7231], ["H", "2i", 0.4022, 0.0816, 0.9007], ["H", "2i", 0.4697, 0.2549, 0.0296]], "relaxed_in": "r²SCAN+rVV10", "starting_structure": "a measured one from the Crystallography Open Database"}, "values": {"static_permittivity": null, "electronic_permittivity": 2.96, "ionic_permittivity": null, "refractive_index": 1.72, "principal_refractive_indices": [1.568, 1.667, 1.912], "birefringence": 0.345, "reflectance_below_the_gap": 0.07, "electronic_polarisability_Å3_per_formula_unit": 20.8, "static_permittivity_tensor": null, "electronic_permittivity_tensor": [[2.49, 0.1, 0.09], [0.1, 2.77, 0.12], [0.09, 0.12, 3.63]], "born_charges_e": [{"site": "Cd1", "mean": 2.6, "tensor": [[2.49, -0.34, 0.16], [0, 2.46, 0.47], [0.17, 0.13, 2.84]]}, {"site": "Cd2", "mean": 2.63, "tensor": [[2.15, 0.42, 0.01], [-0.17, 2.35, -0.23], [-0.58, -0.29, 3.39]]}, {"site": "C1", "mean": 1.86, "tensor": [[0.41, 0.18, -0.04], [0.4, 2.58, 0.06], [-0.05, 0.21, 2.59]]}, {"site": "C2", "mean": -0.02, "tensor": [[-0.09, -0.04, -0.04], [-0.08, 0.04, 0.34], [-0.1, 0.01, -0.02]]}, {"site": "C3", "mean": -0.23, "tensor": [[0.07, 0.01, 0.08], [-0.06, -0.03, -0.12], [0.07, -0.09, -0.75]]}, {"site": "C4", "mean": 0.0, "tensor": [[0.04, 0.05, 0.04], [0.04, 0.03, -0.32], [-0.01, -0.45, -0.08]]}, {"site": "C5", "mean": -0.04, "tensor": [[-0.02, -0.02, -0.03], [0.05, -0.13, -0.22], [-0.01, 0.03, 0.01]]}, {"site": "C6", "mean": -0.11, "tensor": [[-0.07, -0.04, 0.09], [-0.03, -0.03, 0.25], [0.04, 0.42, -0.23]]}, {"site": "O1", "mean": -1.47, "tensor": [[-0.69, 0.01, 0.01], [-0.1, -2.0, -0.83], [0, -0.77, -1.74]]}, {"site": "O2", "mean": -1.41, "tensor": [[-0.71, -0.03, -0.04], [-0.01, -1.69, 0.77], [-0.12, 0.65, -1.82]]}, {"site": "O3", "mean": -1.5, "tensor": [[-0.88, -0.2, 0.36], [-0.21, -0.69, -0.23], [0.33, -0.37, -2.92]]}, {"site": "O4", "mean": -1.17, "tensor": [[-1.16, -0.17, 0.09], [-0.23, -1.21, -0.07], [-0.27, -0.42, -1.15]]}, {"site": "N1", "mean": -1.45, "tensor": [[-1.69, -0.38, -1.11], [-0.44, -1.01, -0.42], [-0.94, -0.36, -1.65]]}, {"site": "N2", "mean": 1.21, "tensor": [[2.06, 0.88, 1.89], [0.93, 0.13, 0.8], [1.87, 0.72, 1.44]]}, {"site": "N3", "mean": 0.84, "tensor": [[0.04, -0.14, -0.48], [-0.06, 0.12, 0.08], [-0.18, 0.13, 2.37]]}, {"site": "N4", "mean": -1.07, "tensor": [[-1.47, -0.49, -0.79], [-0.48, -0.63, -0.34], [-0.93, -0.39, -1.1]]}, {"site": "H1", "mean": 0.15, "tensor": [[0.16, 0.02, 0.03], [0.04, 0.1, -0.04], [0.02, -0.02, 0.19]]}, {"site": "H2", "mean": 0.22, "tensor": [[0.27, -0.01, -0.02], [0.03, 0.21, -0.07], [0.07, -0.1, 0.17]]}, {"site": "H3", "mean": 0.17, "tensor": [[0.16, 0, 0.02], [0, 0.14, 0], [-0.05, -0.04, 0.2]]}, {"site": "H4", "mean": 0.22, "tensor": [[0.22, 0.11, 0.01], [0.05, 0.37, 0], [0.07, 0.13, 0.07]]}, {"site": "H5", "mean": 0.49, "tensor": [[0.56, -0.09, -0.39], [0, 0.43, -0.13], [-0.04, 0.02, 0.48]]}, {"site": "H6", "mean": 0.71, "tensor": [[0.46, 0.32, 0.24], [0.25, 0.85, 0.37], [0.46, 0.77, 0.82]]}], "infrared_active_frequencies_cm-1": [35, 59, 63, 76, 85, 94, 101, 109, 116, 125, 137, 145, 165, 173, 197, 221, 230, 260, 304, 344, 359, 381, 413, 432, 479, 528, 565, 626, 648, 654, 670, 677, 700, 735, 791, 817, 853, 876, 888, 973, 990, 1050, 1113, 1159, 1198, 1246, 1303, 1314, 1365, 1389, 1467, 1505, 1570, 1606, 1647, 1674, 2135, 3192, 3210, 3213, 3237, 3252, 3668], "permittivity_that_each_adds": null, "other_optical_frequencies_cm-1": [51, 68, 71, 88, 95, 103, 123, 140, 150, 162, 171, 178, 197, 213, 252, 317, 342, 359, 407, 429, 471, 498, 532, 564, 627, 646, 658, 671, 675, 701, 714, 798, 821, 854, 875, 885, 979, 993, 1055, 1113, 1161, 1195, 1253, 1306, 1317, 1364, 1392, 1468, 1508, 1574, 1613, 1650, 1667, 2151, 3191, 3209, 3213, 3240, 3259, 3665], "highest_polar_longitudinal_frequency_cm-1": 3675}, "ground_state": {"method": "r²SCAN+rVV10", "program": "dft", "energy_above_hull_meV_per_atom": 327, "magnetic_order": "none"}, "notes_on_the_results": {"notes": ["Light that passes straight through the layers has indices of 1.637 and 1.868, which differ by 0.231.", "The static permittivity is too unsure to count as a result. A polar vibration, at 35 cm⁻¹, is too near zero to tell whether the crystal would distort, since for such a vibration a real frequency under 46 cm⁻¹ can't be told from an imaginary one. As calculated, the static permittivity would be principal values of 4.48, 5.45 and 12.3, with a mean of 7.41. The polar vibrations' mean frequency, weighted by what each adds and taken over inverse squares, is only roughly 47 cm⁻¹.", "The lowest optical vibration's kinetic energy is 43% O and 31% N, and the highest one's 94% H.", "The structure's symmetry forbids piezoelectricity.", "The remaining notes are on the crystal's structure and ground state.", "The crystal's relaxation moved far from the starting structure."]}, "run_times": {"this_property": ["r²SCAN+rVV10 finite-difference Γ-point phonons with their ground state (42 atoms, 48 k-points): 30 min on 16 vCPUs (Intel Xeon).", "r²SCAN DFPT permittivity and Born charges with their ground state (42 atoms, 48 k-points, further k-points of its own for the field's response): 26 s on 16 vCPUs (AMD EPYC).", "Together these used 8.0 vCPU-hours."]}}